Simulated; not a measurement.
{"formula": "YFePoO6", "space_group": "P-31c", "property": "magnetic ground state among collinear orders", "method": {"name": "r²SCAN+U (U = 2.5 eV on Fe)", "program": "dft", "known_error": "On oxides and halides with a U in our tests, it told rightly whether a magnet has a net moment or is an antiferromagnet in 158 of 184, missed measured ordered moments by 0.3 μB on average, and gave an order to 10 of 11 that really have none."}, "notes": ["The moments are spins alone, and a site's is that within a sphere whose radius is about 0.4 of its atom's shortest bond.", "The values with spin–orbit coupling rest on a further run, with no atom moved and the spins started along c. All the others leave it out.", "Nearly all the compounds of Po from which the hull is built are copies of like elements' compounds, so a missing competing phase is likelier than usual.", "In our tests on oxides, the gap in r²SCAN with a U missed measured ones by 0.5 eV on average, and was about as often too wide as too narrow."], "caution": "Some of these results are doubtful; see the notes after them.", "structure": {"cell": {"a": 5.285, "c": 9.776}, "sites": [["Y", "2b", 0, 0, 0], ["Fe", "2c", "1/3", "2/3", 0.25], ["Po", "2d", "2/3", "1/3", 0.25], ["O", "12i", -0.0018, 0.3551, 0.6363]], "relaxed_in": "r²SCAN+U (U = 2.5 eV on Fe)", "starting_structure": "a guess, made by putting other elements into another crystal's structure, with its cell estimated from like compounds, by learned potentials and a fit to DFT's volumes"}, "values": {"magnetic_order": "antiferromagnetic", "kind_of_order_is_decided_in_this_method": true, "net_moment_μB_per_formula_unit": 0.0, "site_moments_μB": {"Fe": [4.02, -4.02], "O": [0.09, -0.09]}, "with_spin_orbit": {"sizes_of_spin_moments_μB": {"Fe": 4.02}}, "without_it_on_the_same_k_points": {"sizes_of_spin_moments_μB": {"Fe": 4.02}}, "list_of_orders": [{"order": "the ground state's order (spins opposed in 2/3 of the Fe–Fe pairs at 5.29 Å and 1/3 at 5.76 Å)", "energy_meV_per_magnetic_atom": -1.3}, {"order": "spins opposed in none of the Fe–Fe pairs at 5.29 Å and all at 5.76 Å", "energy_meV_per_magnetic_atom": -1.0}, {"order": "spins opposed in 2/3 of the Fe–Fe pairs at 5.29 Å and half at 5.76 Å", "energy_meV_per_magnetic_atom": -0.9}, {"order": "spins opposed in none of the Fe–Fe pairs at 5.29 Å and half at 5.76 Å", "energy_meV_per_magnetic_atom": -0.5}, {"order": "parallel spins", "energy_meV_per_magnetic_atom": 0}]}, "ground_state": {"method": "r²SCAN+U", "program": "dft", "energy_above_hull_meV_per_atom": 56}, "notes_on_the_results": {"notes": ["By their coarse meshes of k-points, the list's energies can be several meV off.", "Spins are opposed in 2/3 of the Fe–Fe pairs at 5.29 Å and in 1/3 at 5.76 Å. The spins form (100) layers 1.5 to 3.1 Å apart, two up and two down.", "This is the lowest state found from seven collinear starts. The list's distances and energies, per Fe, are from rougher runs with fewer k-points, on the structure relaxed from parallel spins. With the full k-points, and relaxed only where that promised a gain, this state lies 1.3 meV per Fe below parallel spins. Relaxing this order promised next to no gain, so its structure is the one to which the parallel start relaxed. The list leaves out further states, from −0.3 up."]}}